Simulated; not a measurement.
{"material": "ZrO2 with Ga on 6.25% of the cation sites and Nb on 6.25% of the cation sites, stress-free", "series": ["Fluorite oxides with 2 Ga on cation sites and 2 Nb on cation sites, in a cell of 32 formula units, stress-free: the host changes", "ZrO2 with 2 X on cation sites and 2 Nb on cation sites, in a cell of 32 formula units, stress-free: the element X changes", "ZrO2 with n Ga on cation sites and n Nb on cation sites, in a cell of 32 formula units, stress-free: the number n changes", "ZrO2 with 2 Ga on cation sites and 2 X on cation sites, in a cell of 32 formula units, stress-free: the element X changes"], "method": "Plane-wave PAW DFT in our DFT code, with static nuclei, in a neutral periodic cell of 32 formula units, Zr28Ga2Nb2O64. Structures were searched with the learned potential PET-MAD, which also proposed the steps, and relaxed on r²SCAN+rVV10's forces at the k-point (¼, ¼, ¼). Values in r²SCAN, PBEsol and LDA are each relaxed again in that functional, on its own lattice, and HSE06's are single points on the r²SCAN+rVV10 structures. Energies, gaps and charges are taken on four k-points that include Γ, after a search for lower electronic states, which also tries spin in the main method, and in the others if the gap is narrow. A gap is between the last filled and the first empty level there, a defect's included. The smooth cutoff is centred at 570 eV, or 510 eV in HSE06. The cell's edges are free and its angles held. The polar phase's long axis is a, its polar and spacer layers alternate along b, and its polar axis is c. Space groups are those of the pure oxides. The starting state was tested for a plateau by relaxing its atoms further, towards 0.001 eV/Å, and then its cell if they moved, and any fall of over 0.5 meV per formula unit was kept. The reversed states and any minimum on a route weren't tested so. The cations are in one fixed quasi-random arrangement. Coordinations are Hoppe's effective ones, with their weighted bond lengths. The dopants' and vacancies' sites aren't searched again in the reversed state, so it can differ in energy. Uniform reversal is a climbing elastic band on which the rows of anions along c are held in step, as is the ions' net shift along a and b. The atoms are otherwise free. A barrier is its top over the starting state. That top wasn't tested for a second unstable direction, so a lower way may lie beside it. The polarisation is half the charge that a reversal moves along c, by Berry phases. Those phases, and the images' and the reversed state's energies, are at (¼, ¼, ¼). The steepest slope is the field along c at which the band's own path would run downhill throughout. Nothing is relaxed in a field, so it only estimates the intrinsic coercive field. Real films switch by nuclei and moving walls, at lower fields. The free path holds no atoms, and its barrier depends on the cell's size. It was searched with PET-MAD, on which its way between the saddles rests. The other methods have only the saddle that is highest in the main one.", "known_errors": ["The checks against measurements give mean differences, for r²SCAN+rVV10 unless another method is named. Our marks were set beforehand. A value's is in brackets, and changes between compositions or stresses have to be within 50% of their size, with 80% going the right way.", "The polarisation by the tetragonal route, against spontaneous ones inferred from Y-doped HfO2 films: 12% off on 3 values (mark 20%). This met our marks.", "That polarisation, against √3 times the remanent one of (111) HfO2 films with Ce, Y or Zr: 2.1 times as large on 5 values (mark 20%); the changes are 46% off; 2 of 2 go the right way. This missed our marks. A remanent value counts only the part of a film that is polar and switches.", "The steepest slope of a uniform reversal's energy against its polarisation, on the route where it's least, against the coercive fields along c of (111) HfO2 films with Ce, Y or Zr: 7.7 times as large on 5 values (mark 50%). This missed our marks. Films switch by nuclei and moving walls.", "Barriers have no measured values. Other dopants weren't checked, nor the effects of vacancies or strain.", "VASP's r²SCAN+rVV10 differs by 4% on 22 barriers (of 74 meV per formula unit on average).", "In undoped crystals, on 24 barriers (of 106 meV per formula unit on average), the differences from the RPA are 5% for r²SCAN+rVV10, 7% for r²SCAN, 5% for PBEsol, 9% for LDA and 12% for HSE06.", "The free path is searched twice, the second time harder, and the lower sound one is kept. ", "Our DFT code warns that the Berry phases' mesh is coarse, but 2×2×4 k-points changed 15 polarisations by 0.3% at most.", "Another quasi-random arrangement of the dopants changed 48 uniform barriers by 11% on average, and 37 meV per formula unit at most."], "doubts": ["Some of these results are doubtful; see the notes after them."], "starting_state": {"r²SCAN+rVV10": {"a_b_c_A": [5.275, 5.03, 5.064], "volume_per_cation_site_A3": 33.59, "by_element": {"Ga": {"coordination": 5.5, "bond_A": 2.014, "bader_charge_e": 2.02}, "Zr": {"coordination": 6.6, "bond_A": 2.139, "bader_charge_e": 2.69}, "Nb": {"coordination": 6.3, "bond_A": 2.033, "bader_charge_e": 2.88}, "O": {"coordination": 3.3, "bond_A": 2.122, "bader_charge_e": -1.33}}, "mean_anion_shifts_from_fluorite_A": {"tetragonal_along_a": 0.377, "polar_along_c": 0.259, "antipolar_along_c": 0.268}}, "gap_eV": {"r²SCAN+rVV10": 3.62, "HSE06": 4.73}}, "uniform_reversal": {"by the tetragonal structure": {"motion": "The threefold oxygens go back through their fluorite sites, and the same layers end polar.", "barrier_meV_per_formula_unit": {"r²SCAN+rVV10": 20.5, "r²SCAN": 18.0, "PBEsol": 21.8, "HSE06": 17.2}, "polarisation_uC_per_cm2": {"r²SCAN+rVV10": 48.8, "r²SCAN": 45.6, "PBEsol": 49.8, "LDA": 52.6}, "steepest_slope_as_a_field_there_and_back_MV_per_cm": {"r²SCAN+rVV10": [5.3, 6.0], "r²SCAN": [4.4, 5.3], "PBEsol": [5.3, 6.2], "LDA": [7.1, 7.1]}, "reversed_state's_energy_meV_per_formula_unit": {"r²SCAN+rVV10": 3.0, "r²SCAN": 3.1, "PBEsol": 3.1, "LDA": 3.1}, "r²SCAN+rVV10": {"tetragonal_minimum": "yes", "anions'_mean_travel_against_the_cations_A": 0.519, "effective_charge_of_an_anion_over_that_travel_e": -1.97, "images": {"charge_switched_uC_per_cm2": [0.0, 6.4, 12.6, 19.7, 26.8, 35.0, 44.9, 56.8, 66.6, 75.3, 83.3, 90.6, 97.6], "energy_meV_per_formula_unit": [0.0, 3.5, 9.8, 13.0, 10.6, 3.9, -0.4, 5.9, 16.4, 20.8, 16.6, 7.7, 3.0], "largest_force_left_eV_per_A": 0.04}}, "top": {"r²SCAN+rVV10": {"a_b_c_A": [5.272, 5.06, 5.068], "volume_per_cation_site_A3": 33.8, "by_element": {"Ga": {"coordination": 4.3, "bond_A": 1.93, "bader_charge_e": 2.0}, "Zr": {"coordination": 6.2, "bond_A": 2.127, "bader_charge_e": 2.69}, "Nb": {"coordination": 5.5, "bond_A": 1.999, "bader_charge_e": 2.87}, "O": {"coordination": 3.0, "bond_A": 2.104, "bader_charge_e": -1.33}}, "mean_anion_shifts_from_fluorite_A": {"tetragonal_along_a": 0.354, "polar_along_c": -0.138, "antipolar_along_c": -0.128}}, "gap_eV": {"r²SCAN+rVV10": 3.69, "HSE06": 4.8}}}, "with the layers changing roles": {"motion": "The spacer layers turn polar as the polar ones turn into spacers. Halfway is the Pbcn structure, or the tetragonal one where the antipolar shift vanishes.", "barrier_meV_per_formula_unit": {"r²SCAN+rVV10": 70.4, "r²SCAN": 44.0, "PBEsol": 72.6, "HSE06": 29.4}, "HSE06_along_the_band": {"about": "The r²SCAN+rVV10 top is image 5, where the start is 0. HSE06 was run on each inner image whose r²SCAN+rVV10 energy over the start is positive and exceeds 80% of HSE06's at that top, and its highest counts as its top. Its own path wasn't relaxed.", "energy_by_image_meV_per_formula_unit": {"2": 17.8, "3": 28.5, "4": 26.6, "5": 17.8, "6": 18.5, "7": 24.0, "8": 29.1, "9": 29.4, "10": 20.8, "11": 10.0}}, "another_way": "In r²SCAN+rVV10 this band keeps an antipolar shift halfway, as the Pbcn structure does. A second band to the same state, begun by the tetragonal structure, has a barrier of 29.4 meV per formula unit. So this route's other values aren't for the lowest way to that state.", "polarisation_uC_per_cm2": {"r²SCAN+rVV10": 48.3, "r²SCAN": 44.8, "PBEsol": 49.4, "LDA": 52.4}, "steepest_slope_as_a_field_there_and_back_MV_per_cm": {"r²SCAN+rVV10": [12.3, 9.8], "r²SCAN": [8.8, 6.8], "PBEsol": [11.6, 10.2]}, "reversed_state's_energy_meV_per_formula_unit": {"r²SCAN+rVV10": 8.7, "r²SCAN": 8.2, "PBEsol": 8.2, "LDA": 8.7}, "no_field": "In LDA the band takes another way, or is too irregular for one.", "antipolar_shift_near_halfway_A": {"r²SCAN+rVV10": 0.33, "r²SCAN": 0.33, "PBEsol": 0.32, "LDA": 0.04}, "r²SCAN+rVV10": {"anions'_mean_travel_against_the_cations_A": 0.514, "effective_charge_of_an_anion_over_that_travel_e": -1.97, "images": {"charge_switched_uC_per_cm2": [0.0, 10.6, 22.0, 31.9, 40.1, 48.3, 48.2, 52.3, 57.3, 64.6, 74.6, 86.3, 96.7], "energy_meV_per_formula_unit": [0.0, 9.1, 34.6, 58.1, 68.5, 70.6, 70.5, 69.6, 66.4, 56.1, 36.4, 16.5, 8.7], "largest_force_left_eV_per_A": 0.04}}, "top": {"r²SCAN+rVV10": {"a_b_c_A": [5.6, 4.985, 5.149], "volume_per_cation_site_A3": 35.94, "by_element": {"Ga": {"coordination": 5.6, "bond_A": 1.998, "bader_charge_e": 2.04}, "Zr": {"coordination": 5.7, "bond_A": 2.092, "bader_charge_e": 2.7}, "Nb": {"coordination": 5.5, "bond_A": 1.979, "bader_charge_e": 2.9}, "O": {"coordination": 2.8, "bond_A": 2.076, "bader_charge_e": -1.33}}, "mean_anion_shifts_from_fluorite_A": {"tetragonal_along_a": 0.529, "polar_along_c": 0.001, "antipolar_along_c": 0.33}}, "gap_eV": {"r²SCAN+rVV10": 3.99, "HSE06": 5.1}}}, "across the cation planes": {"motion": "The threefold oxygens go on through a plane of cations, by the Pbcm structure. That moves charge the opposite way to the other two routes.", "barrier_meV_per_formula_unit": {"r²SCAN+rVV10": 119.8, "r²SCAN": 134.5, "PBEsol": 123.6, "LDA": 119.5, "HSE06": 154.3}, "polarisation_uC_per_cm2": {"r²SCAN+rVV10": 72.6, "r²SCAN": 75.5, "PBEsol": 72.1, "LDA": 70.8}, "steepest_slope_as_a_field_there_and_back_MV_per_cm": {"r²SCAN+rVV10": [12.6, 11.9], "r²SCAN": [13.7, 13.1], "PBEsol": [13.1, 12.1], "LDA": [13.3, 11.8]}, "reversed_state's_energy_meV_per_formula_unit": {"r²SCAN+rVV10": 3.7, "r²SCAN": 3.2, "PBEsol": 3.9, "LDA": 3.6}, "r²SCAN+rVV10": {"anions'_mean_travel_against_the_cations_A": 0.754, "effective_charge_of_an_anion_over_that_travel_e": -2.02, "images": {"charge_switched_uC_per_cm2": [0.0, 8.2, 19.3, 34.2, 51.8, 70.9, 94.1, 112.8, 126.5, 137.3, 145.2], "energy_meV_per_formula_unit": [0.0, 6.7, 31.0, 68.6, 104.1, 120.0, 98.6, 62.3, 30.8, 9.0, 3.7], "largest_force_left_eV_per_A": 0.04}}, "top": {"r²SCAN+rVV10": {"a_b_c_A": [5.265, 4.967, 4.996], "volume_per_cation_site_A3": 32.66, "by_element": {"Ga": {"coordination": 5.5, "bond_A": 2.014, "bader_charge_e": 2.01}, "Zr": {"coordination": 6.2, "bond_A": 2.131, "bader_charge_e": 2.68}, "Nb": {"coordination": 5.7, "bond_A": 1.993, "bader_charge_e": 2.85}, "O": {"coordination": 3.0, "bond_A": 2.099, "bader_charge_e": -1.32}}, "mean_anion_shifts_from_fluorite_A": {"tetragonal_along_a": 0.369, "polar_along_c": 0.619, "antipolar_along_c": 0.618}}, "gap_eV": {"r²SCAN+rVV10": 3.71, "HSE06": 4.8}}}}, "easiest_uniform_route": {"r²SCAN+rVV10": "by the tetragonal structure", "r²SCAN": "by the tetragonal structure", "PBEsol": "by the tetragonal structure", "HSE06": "by the tetragonal structure", "note": "r²SCAN+rVV10 counts the second band with the layers changing roles. The other methods have only the first bands."}, "lowest_free_path_found": {"search": "PET-MAD relaxed 14 paths, towards 3 reversed states. The one that was kept, by its r²SCAN+rVV10 top, began as the route by the tetragonal structure, taken as a moving front. It has 2 high summits in PET-MAD, of which r²SCAN+rVV10 refined 1. No path began from the second, lower band with the layers changing roles, which might have led to a lower one.", "barrier_meV_per_formula_unit": {"r²SCAN+rVV10": 15.9, "r²SCAN": 13.1, "PBEsol": 17.4, "LDA": 17.0, "HSE06": 12.7}, "r²SCAN+rVV10": {"barrier_eV_per_cell": 0.51, "barrier_over_the_lowest_uniform_one": 0.78, "rows_of_oxygen_at_the_top": {"under a fifth of the way": 0, "on their way": 4, "over four fifths of the way": 4}}, "top": {"r²SCAN+rVV10": {"a_b_c_A": [5.269, 5.059, 5.071], "volume_per_cation_site_A3": 33.79, "by_element": {"Ga": {"coordination": 4.5, "bond_A": 1.935, "bader_charge_e": 2.01}, "Zr": {"coordination": 6.2, "bond_A": 2.128, "bader_charge_e": 2.69}, "Nb": {"coordination": 5.7, "bond_A": 2.003, "bader_charge_e": 2.87}, "O": {"coordination": 3.0, "bond_A": 2.105, "bader_charge_e": -1.33}}, "mean_anion_shifts_from_fluorite_A": {"tetragonal_along_a": 0.354, "polar_along_c": -0.135, "antipolar_along_c": -0.132}}, "gap_eV": {"r²SCAN+rVV10": 3.74, "HSE06": 4.84}}}, "changes": {"from": "ZrO2, stress-free", "the barrier to uniform reversal by the tetragonal structure, in meV per formula unit": {"r²SCAN+rVV10": -21.7, "r²SCAN": -22.8, "PBEsol": -19.7, "HSE06": -23.9, "methods_agree_on_the_sign": "yes"}, "the barrier to uniform reversal with the layers changing roles, in meV per formula unit": {"r²SCAN+rVV10": -38.7, "r²SCAN": -35.2, "PBEsol": -35.4, "HSE06": -30.1, "methods_agree_on_the_sign": "yes among these, but there is no value in LDA", "note": "The other case's record lists a doubt on this."}, "the barrier to uniform reversal across the cation planes, in meV per formula unit": {"r²SCAN+rVV10": -9.3, "r²SCAN": -7.9, "PBEsol": -11.2, "LDA": -11.2, "HSE06": -9.5, "methods_agree_on_the_sign": "yes"}, "the barrier on the lowest free path found, in meV per formula unit": {"r²SCAN+rVV10": -26.3, "r²SCAN": -27.7, "PBEsol": -24.2, "LDA": -21.3, "HSE06": -28.2, "methods_agree_on_the_sign": "yes", "note": "The two paths differ in kind, as only one has its rows in step at its top."}, "the polarisation that reverses by the tetragonal structure, in μC/cm²": {"r²SCAN+rVV10": -4.9, "r²SCAN": -6.1, "PBEsol": -4.7, "LDA": -3.8, "methods_agree_on_the_sign": "yes"}, "the polarisation that reverses across the cation planes, in μC/cm²": {"r²SCAN+rVV10": 6.1, "r²SCAN": 7.7, "PBEsol": 5.9, "LDA": 4.7, "methods_agree_on_the_sign": "yes"}}, "r²SCAN+rVV10_structure_at_the_top_by_the_tetragonal_structure": {"cell_A": [[10.544, 0.0, 0.0], [0.0, 10.119, 0.0], [0.0, 0.0, 10.136]], "fractional_positions": {"Ga": "0.9918 0.9963 0.0200; 0.4908 0.4994 0.5234", "Zr": "0.9879 0.0086 0.5256; 0.0021 0.2370 0.2639; 0.0082 0.2378 0.7848; 0.9906 0.4989 0.0238; 0.9963 0.5052 0.5238; 0.0016 0.7562 0.2653; 0.0081 0.7495 0.7816; 0.2636 0.0091 0.2751; 0.2575 0.0024 0.7795; 0.2444 0.2447 0.0292; 0.2386 0.2454 0.5341; 0.2547 0.4988 0.7753; 0.2429 0.7466 0.0250; 0.2339 0.7540 0.5200; 0.4956 0.0029 0.0260; 0.4889 0.0049 0.5285; 0.5081 0.2508 0.2825; 0.5048 0.2584 0.7683; 0.4885 0.5045 0.0291; 0.5115 0.7396 0.2861; 0.7565 0.9974 0.2745; 0.7538 0.0081 0.7790; 0.7344 0.2447 0.0224; 0.7413 0.2470 0.5244; 0.7647 0.5005 0.2793; 0.7621 0.5041 0.7707; 0.7381 0.7434 0.0300; 0.7462 0.7462 0.5287", "Nb": "0.2574 0.5106 0.2821; 0.5080 0.7384 0.7724", "O": "0.1552 0.1283 0.1633; 0.1021 0.1288 0.4066; 0.1416 0.1147 0.6574; 0.1007 0.1060 0.9136; 0.0822 0.3553 0.1198; 0.1764 0.3759 0.3774; 0.0852 0.3584 0.6270; 0.1636 0.3508 0.8738; 0.1521 0.6137 0.1536; 0.1017 0.6225 0.3937; 0.1535 0.6160 0.6456; 0.1040 0.6119 0.9011; 0.0805 0.8592 0.1082; 0.1596 0.8667 0.3674; 0.0766 0.8564 0.6188; 0.1739 0.8459 0.8619; 0.4016 0.1384 0.1495; 0.3550 0.1420 0.4010; 0.3912 0.1346 0.6512; 0.3522 0.1255 0.9034; 0.3264 0.4009 0.1388; 0.4212 0.4081 0.3766; 0.3400 0.3845 0.6355; 0.4061 0.3843 0.8891; 0.3960 0.6421 0.1444; 0.3435 0.6416 0.3867; 0.4145 0.6329 0.6409; 0.3540 0.6346 0.8887; 0.3305 0.9011 0.1153; 0.4135 0.8909 0.3761; 0.3276 0.8952 0.6206; 0.4243 0.8808 0.8676; 0.6477 0.1121 0.1481; 0.6020 0.1138 0.4017; 0.6410 0.1252 0.6514; 0.5982 0.1231 0.8977; 0.5763 0.3538 0.1195; 0.6729 0.3478 0.3625; 0.5859 0.3747 0.6191; 0.6600 0.3677 0.8734; 0.6442 0.6097 0.1530; 0.6017 0.6084 0.4154; 0.6577 0.6415 0.6707; 0.5941 0.6247 0.9007; 0.5831 0.8580 0.1350; 0.6602 0.8568 0.3840; 0.5761 0.8647 0.6410; 0.6648 0.8654 0.8862; 0.9031 0.1101 0.1404; 0.8515 0.1348 0.3927; 0.8932 0.1425 0.6447; 0.8470 0.1479 0.8893; 0.8351 0.3781 0.1276; 0.9249 0.3926 0.3701; 0.8321 0.4014 0.6136; 0.9158 0.3963 0.8678; 0.8975 0.6210 0.1512; 0.8538 0.6358 0.3997; 0.9032 0.6376 0.6486; 0.8521 0.6387 0.8994; 0.8357 0.8664 0.1429; 0.9120 0.8922 0.3785; 0.8274 0.9008 0.6239; 0.9185 0.9028 0.8758"}}, "notes_on_the_results": {"doubts": ["In LDA the band with the layers changing roles settled on another way than in r²SCAN+rVV10, so its top (31.2 meV per formula unit) isn't counted as this route's barrier.", "In r²SCAN+rVV10 the band with the layers changing roles turns sharply at its highest image, which thus wasn't climbing when the band ended. So that barrier is only that image's height, and may be no saddle's."]}, "run_times": ["tighter r²SCAN+rVV10 relaxations of the phases in our DFT code, 12 runs (96 atoms): 48 to 121 s each on 8 vCPUs (AMD EPYC, Intel Xeon).", "one route's r²SCAN+rVV10 relaxations and elastic bands in our DFT code, with starts and steps from PET-MAD, 4 runs (96 atoms): 544 to 974 s each on 8 vCPUs (AMD EPYC).", "a search for paths with PET-MAD, and its r²SCAN+rVV10 saddles in our DFT code, 2 runs (96 atoms): 950 to 1,208 s each on 16 vCPUs (AMD EPYC).", "r²SCAN+rVV10 single points in our DFT code, with a search for lower electronic states and Bader charges (96 atoms): 812 s on 16 vCPUs (AMD EPYC).", "the phases, bands and saddle relaxed again in r²SCAN, in our DFT code, with steps from PET-MAD (96 atoms): 1,853 s on 8 vCPUs (AMD EPYC).", "tighter r²SCAN relaxations of the phases in our DFT code (96 atoms): 143 s on 8 vCPUs (AMD EPYC).", "r²SCAN single points in our DFT code, with a search for lower electronic states (96 atoms): 357 s on 16 vCPUs (AMD EPYC).", "the phases, bands and saddle relaxed again in PBEsol, in our DFT code, with steps from PET-MAD (96 atoms): 1,111 s on 8 vCPUs (AMD EPYC).", "tighter PBEsol relaxations of the phases in our DFT code (96 atoms): 164 s on 8 vCPUs (AMD EPYC).", "PBEsol single points in our DFT code, with a search for lower electronic states (96 atoms): 74 s on 16 vCPUs (AMD EPYC).", "the phases, bands and saddle relaxed again in LDA, in our DFT code, with steps from PET-MAD (96 atoms): 1,796 s on 8 vCPUs (AMD EPYC).", "tighter LDA relaxations of the phases in our DFT code (96 atoms): 142 s on 8 vCPUs (AMD EPYC).", "LDA single points in our DFT code, with a search for lower electronic states (96 atoms): 71 s on 16 vCPUs (AMD EPYC).", "HSE06 single points in our DFT code, with a search for lower electronic states (96 atoms): 64 s on one H200.", "r²SCAN+rVV10 single points in our DFT code, with a search for lower electronic states and Berry phases (96 atoms): 1,021 s on 16 vCPUs (AMD EPYC).", "r²SCAN single points in our DFT code, with a search for lower electronic states and Berry phases (96 atoms): 936 s on 16 vCPUs (AMD EPYC).", "PBEsol single points in our DFT code, with a search for lower electronic states and Berry phases (96 atoms): 235 s on 16 vCPUs (AMD EPYC).", "LDA single points in our DFT code, with a search for lower electronic states and Berry phases (96 atoms): 264 s on 16 vCPUs (Intel Xeon).", "r²SCAN+rVV10 single points in our DFT code, with a search for lower electronic states, 3 runs (96 atoms): 72 to 134 s each on 16 vCPUs (AMD EPYC, Intel Xeon).", "HSE06 single points in our DFT code, with a search for lower electronic states (96 atoms): 71 s on one H100."]}